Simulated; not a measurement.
{"formula": "BaSn4Bi2", "space_group": "C2/m", "property": "electric field gradients and quadrupole couplings", "method": {"name": "r²SCAN+rVV10", "program": "dft", "known_error": "In our tests on 74 crystals, 83 quadrupole couplings of various elements lay typically 10% from the measured ones, and within 25% four times in five, though small ones can be far off."}, "notes": ["The gradients are for atoms at rest. Vzz is the tensor's principal value of largest size. A coupling is the size of eQVzz/h, for the isotope's tabulated quadrupole moment Q (Stone, IAEA, INDC(NDS)-0833, 2021, and for Bi arXiv:2503.19488). A site's number counts its element's sites in the structure's order. The gradients are calculated with harder PAW data than usual, which can change the gradients at elements other than Bi by about a tenth.", "Spin–orbit coupling is left out, which can move the gradients at and beside Sn and Bi. In our tests it moved some heavy elements' by next to nothing, and Bi's in Bi₂Se₃ by over half."], "caution": "Some of these results are doubtful; see the notes after them.", "values": {"sites": {"Ba": {"Vzz_1e21_V_per_m2": 3.73, "asymmetry": 0.43, "isotope": "137Ba", "quadrupole_coupling_size_MHz": 21.3, "highest_NQR_line_MHz": 11.0}, "Sn1": {"Vzz_1e21_V_per_m2": -11.5, "asymmetry": 0.27}, "Sn2": {"Vzz_1e21_V_per_m2": -19.8, "asymmetry": 0.34}, "Bi": {"Vzz_1e21_V_per_m2": -52.2, "asymmetry": 0.97, "isotope": "209Bi", "quadrupole_coupling_size_MHz": 532, "highest_NQR_line_MHz": 81.5}}}, "structure": {"cell": {"a": 12.633, "b": 4.338, "c": 8.152, "beta": 104.61}, "sites": [["Ba", "2a", 0, 0, 0], ["Sn", "4i", 0.1486, 0, 0.4496], ["Sn", "4i", 0.4405, 0, 0.3188], ["Bi", "4i", 0.255, 0, 0.8462]], "relaxed_in": "r²SCAN+rVV10", "starting_structure": "a calculated one from the Alexandria database"}, "ground_state": {"method": "r²SCAN+rVV10", "program": "dft", "energy_above_hull_meV_per_atom": 140, "magnetic_order": "none"}, "notes_on_the_results": {"notes": ["By Löwdin's projections, Bi's p orbital along the axis of Vzz holds 1.20 electrons, and the two across it 0.98 each on average. These counts move charge from anions to cations, so they compare only between sites with like neighbours, and to about 0.03 electron. In our tests such counts followed large changes of a gradient, but not always those of about 10%.", "At Ba, Sn1 and Sn2, a coarser mesh of k-points may change the gradient by up to a quarter, or by 0.04 × 10²¹ V/m² where it is small.", "Where the asymmetry is near 1, Vzz's sign and axis say little."]}, "run_times": {"this_property": ["r²SCAN+rVV10 single point with electric field gradients, 2 runs (7 atoms, 800 eV cutoff): 74 s (972 k-points) and 1.8 min (1,920 k-points) on 16 vCPUs (AMD EPYC).", "r²SCAN+rVV10 single point (7 atoms, 480 k-points): 18 s on 16 vCPUs (AMD EPYC).", "Together these used 54 vCPU-minutes."]}}